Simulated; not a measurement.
{"material": "amorphous Zr₀.₉Ti₀.₁O₂ on Ge₇Sn", "family": "amorphous insulators on silicon, germanium and other cubic channels", "design": {"channel": "Ge7Sn", "host": "Zr", "guest": "Ti", "share": 0.1, "nitrogen": 0}, "what": "one cell of amorphous Zr₀.₉Ti₀.₁O₂", "formula": "Ti3Zr30O66", "method": "Quenched from the melt with the learned potential PET-MAD, which also gave the vibrations, and relaxed with its cell in r²SCAN (our DFT code). The gap with vibrations is from one snapshot, so its difference from the gap at rest is noisy. A gap is at Γ. It passes over one filled level for every 20 anions, and up to as many empty ones that are spread over fewer than ten atoms. The optical permittivity is from r²SCAN in VASP.", "check_against_measurements": {"summary": "This method failed its check, against internal photoemission from one group on 12 channels and photoemission from seven groups on silicon. Between channels, a change in the insulator's conduction edge over the channel's valence edge was 0.68 eV off (root mean square), where 0.5 was allowed and predicting no change gives 0.70. A change of insulator was 0.69 eV off for electrons, against 0.64, and 0.87 for holes, against 0.92. Without silica, both were about twice as far off as predicting no change. Against internal photoemission, the conduction edges of insulators other than silica lay 0.5 eV too low on silicon, on average, and 0.5 eV too high on germanium. Barriers for holes were 0.7 eV too high on average, and Al₂O₃'s and HfO₂'s on silicon 0.9 to 2.3 eV too high. Nine of the alloy channels weren't compared, SiGe among them. The channel's gap, which the barrier for electrons subtracts, is unchecked, as are the density, the permittivity and the bonds.", "properties": {}}, "caveats": ["By our own rule, a cell is partly crystallised if its cations' strongest Bragg peak is over half a perfect crystal's. Glassy ones have 0.15 to 0.4 of it, and some lie between.", "The hybrid's gaps of these glasses can miss those of real films by about 2 eV either way. Silica's is 9.9 eV against a measured 8.9 (Afanas'ev and Stesmans, 2000)."], "quench_ps": 13.8, "partly_crystallised": false, "density_g_cm3": 5.172, "optical_permittivity_zz": 4.568, "gap_ev": {"r2scan": 3.916, "hse06": 5.148, "dielectric_dependent_pbe0": 5.61, "dielectric_dependent_pbe0_with_vibrations": 5.341}, "cations": {"Ti": {"anions_around": 5.667, "median_bond_angstrom": 1.96}, "Zr": {"anions_around": 6.7, "median_bond_angstrom": 2.126}}, "largest_force_left_ev_angstrom": 0.023, "structure_from_learned_potential": {"lattice_angstrom": [[10.842, 0.0, 0.0], [0.0, 10.842, 0.0], [0.0, 0.0, 10.842]], "sites_fractional": [["O", 0.8977, 0.8007, 0.1546], ["Zr", 0.1912, 0.341, 0.3331], ["Zr", 0.171, 0.5917, 0.5122], ["Zr", 0.7274, 0.4749, 0.2984], ["O", 0.0574, 0.0019, 0.3787], ["O", 0.2377, 0.8267, 0.8292], ["O", 0.1309, 0.5654, 0.9031], ["Zr", 0.7296, 0.0607, 0.8715], ["Zr", 0.0622, 0.8117, 0.7263], ["Zr", 0.2018, 0.3997, 0.9968], ["O", 0.4489, 0.2777, 0.7028], ["O", 0.6173, 0.0598, 0.0133], ["Zr", 0.5144, 0.6237, 0.0576], ["Zr", 0.4691, 0.1813, 0.3634], ["O", 0.6451, 0.9792, 0.7243], ["O", 0.7577, 0.6811, 0.663], ["O", 0.2019, 0.7475, 0.6148], ["O", 0.1787, 0.2062, 0.9774], ["Zr", 0.4285, 0.4876, 0.783], ["O", 0.1072, 0.9635, 0.608], ["Zr", 0.2384, 0.7097, 0.9772], ["Ti", 0.9837, 0.1113, 0.2665], ["O", 0.9939, 0.7683, 0.9101], ["O", 0.4246, 0.6633, 0.7424], ["O", 0.8403, 0.4099, 0.6942], ["O", 0.6591, 0.2066, 0.7695], ["O", 0.5521, 0.8066, 0.5345], ["O", 0.3529, 0.6686, 0.4594], ["O", 0.8442, 0.5195, 0.9069], ["Zr", 0.696, 0.3773, 0.8372], ["O", 0.9047, 0.1059, 0.927], ["O", 0.1026, 0.7187, 0.3746], ["Zr", 0.9967, 0.4984, 0.7883], ["O", 0.6258, 0.7997, 0.1587], ["O", 0.0136, 0.3504, 0.9294], ["O", 0.0473, 0.4967, 0.1426], ["O", 0.0559, 0.4442, 0.4519], ["Zr", 0.4903, 0.9395, 0.1044], ["O", 0.2851, 0.375, 0.8342], ["O", 0.0919, 0.9906, 0.8634], ["O", 0.8109, 0.565, 0.1319], ["O", 0.3981, 0.975, 0.7043], ["Zr", 0.266, 0.1283, 0.1242], ["O", 0.0829, 0.0291, 0.1365], ["O", 0.6442, 0.6818, 0.9397], ["O", 0.2895, 0.4774, 0.6112], ["Zr", 0.2209, 0.0458, 0.4796], ["O", 0.1558, 0.7453, 0.1374], ["O", 0.8435, 0.6198, 0.3549], ["Ti", 0.5221, 0.1257, 0.6566], ["O", 0.2738, 0.3295, 0.1537], ["O", 0.5522, 0.4569, 0.926], ["Zr", 0.9491, 0.3121, 0.5404], ["O", 0.2157, 0.1406, 0.743], ["O", 0.6126, 0.0186, 0.2622], ["O", 0.4162, 0.7849, 0.011], ["O", 0.2703, 0.1468, 0.3173], ["O", 0.6096, 0.2841, 0.2993], ["O", 0.8945, 0.891, 0.6746], ["Zr", 0.7229, 0.5254, 0.5801], ["O", 0.3197, 0.8995, 0.4435], ["O", 0.7428, 0.2828, 0.996], ["O", 0.3322, 0.9362, 0.1996], ["O", 0.3858, 0.3484, 0.3911], ["O", 0.3543, 0.0271, 0.9717], ["Zr", 0.676, 0.1855, 0.1591], ["Zr", 0.4327, 0.5324, 0.349], ["Zr", 0.9747, 0.9429, 0.0066], ["Zr", 0.7483, 0.8933, 0.2612], ["O", 0.4036, 0.6753, 0.2231], ["Zr", 0.8097, 0.7046, 0.9887], ["O", 0.1435, 0.2345, 0.4996], ["O", 0.5907, 0.1278, 0.512], ["Zr", 0.9886, 0.6506, 0.2429], ["O", 0.835, 0.0542, 0.1862], ["Zr", 0.0496, 0.1842, 0.8271], ["O", 0.458, 0.147, 0.1643], ["Zr", 0.3877, 0.7925, 0.6153], ["O", 0.936, 0.1546, 0.6651], ["O", 0.8019, 0.4004, 0.4609], ["Zr", 0.2713, 0.2934, 0.644], ["O", 0.3456, 0.5526, 0.9927], ["O", 0.7963, 0.8941, 0.9503], ["O", 0.2393, 0.5206, 0.3331], ["O", 0.9018, 0.1667, 0.4219], ["O", 0.5647, 0.5109, 0.2024], ["O", 0.0748, 0.3478, 0.7009], ["Zr", 0.7098, 0.8458, 0.609], ["O", 0.7963, 0.9071, 0.4453], ["O", 0.5972, 0.4615, 0.6931], ["O", 0.0518, 0.2551, 0.2312], ["Zr", 0.9398, 0.0151, 0.5368], ["Zr", 0.8973, 0.4068, 0.0692], ["Ti", 0.278, 0.998, 0.8273], ["O", 0.3677, 0.1474, 0.5379], ["O", 0.0202, 0.6269, 0.6602], ["O", 0.6004, 0.5365, 0.4386], ["O", 0.8133, 0.3265, 0.2112], ["Zr", 0.2735, 0.7818, 0.297]]}, "structure_after_r2scan": {"lattice_angstrom": [[11.135, -0.064, -0.089], [-0.064, 10.543, -0.052], [-0.089, -0.052, 10.766]], "sites_fractional": [["O", 0.9152, 0.8002, 0.1468], ["Zr", 0.188, 0.3496, 0.3133], ["Zr", 0.1658, 0.5984, 0.5036], ["Zr", 0.7315, 0.4949, 0.308], ["O", 0.0432, 0.0014, 0.3729], ["O", 0.242, 0.8424, 0.8181], ["O", 0.1452, 0.5703, 0.8915], ["Zr", 0.7277, 0.0829, 0.8828], ["Zr", 0.0491, 0.8184, 0.7196], ["Zr", 0.2044, 0.3937, 0.9884], ["O", 0.4429, 0.2907, 0.6995], ["O", 0.6144, 0.0635, 0.0203], ["Zr", 0.5245, 0.6031, 0.0659], ["Zr", 0.4586, 0.1753, 0.3703], ["O", 0.641, 0.9917, 0.7384], ["O", 0.7515, 0.696, 0.6772], ["O", 0.1927, 0.7519, 0.6135], ["O", 0.1969, 0.1782, 0.9493], ["Zr", 0.4326, 0.4699, 0.8019], ["O", 0.088, 0.9591, 0.5934], ["Zr", 0.273, 0.7056, 0.9463], ["Ti", 0.9807, 0.1092, 0.2558], ["O", 0.975, 0.7591, 0.8994], ["O", 0.3886, 0.6554, 0.7723], ["O", 0.8323, 0.4239, 0.7125], ["O", 0.6507, 0.2246, 0.7816], ["O", 0.5371, 0.7992, 0.5768], ["O", 0.3514, 0.6781, 0.4658], ["O", 0.8645, 0.5142, 0.9373], ["Zr", 0.7012, 0.4021, 0.8673], ["O", 0.908, 0.1076, 0.9193], ["O", 0.1125, 0.7284, 0.3574], ["Zr", 0.9942, 0.5091, 0.7967], ["O", 0.6607, 0.762, 0.124], ["O", 0.025, 0.3428, 0.9279], ["O", 0.0841, 0.4844, 0.1263], ["O", 0.0528, 0.4585, 0.4203], ["Zr", 0.5004, 0.9326, 0.1059], ["O", 0.2761, 0.3719, 0.8199], ["O", 0.0835, 0.9846, 0.852], ["O", 0.8651, 0.5589, 0.1703], ["O", 0.3951, 0.9934, 0.7191], ["Zr", 0.2697, 0.1118, 0.1201], ["O", 0.0815, 0.0298, 0.1276], ["O", 0.6593, 0.6091, 0.9373], ["O", 0.2826, 0.48, 0.5831], ["Zr", 0.2062, 0.0518, 0.4798], ["O", 0.1821, 0.7371, 0.1147], ["O", 0.761, 0.6849, 0.3529], ["Ti", 0.5197, 0.1325, 0.6723], ["O", 0.2704, 0.3115, 0.1414], ["O", 0.5357, 0.4173, 0.9479], ["Zr", 0.9556, 0.3282, 0.5294], ["O", 0.1974, 0.1365, 0.7139], ["O", 0.6188, 0.9762, 0.2529], ["O", 0.4417, 0.7709, 0.0065], ["O", 0.2505, 0.1416, 0.3097], ["O", 0.6127, 0.2575, 0.3254], ["O", 0.8859, 0.9022, 0.6751], ["Zr", 0.7173, 0.5332, 0.6001], ["O", 0.3156, 0.9112, 0.448], ["O", 0.7576, 0.2734, 0.0008], ["O", 0.3399, 0.9283, 0.196], ["O", 0.38, 0.3481, 0.3734], ["O", 0.3624, 0.0159, 0.977], ["Zr", 0.6776, 0.1743, 0.1782], ["Zr", 0.4376, 0.5339, 0.3636], ["Zr", 0.9696, 0.9406, 0.9962], ["Zr", 0.7595, 0.8506, 0.2677], ["O", 0.4324, 0.6828, 0.2353], ["Zr", 0.8028, 0.7067, 0.9944], ["O", 0.138, 0.2499, 0.4849], ["O", 0.5736, 0.1133, 0.5238], ["Zr", 0.0416, 0.6564, 0.2011], ["O", 0.8366, 0.0509, 0.1889], ["Zr", 0.0427, 0.1841, 0.8117], ["O", 0.4605, 0.1342, 0.1794], ["Zr", 0.3721, 0.7981, 0.64], ["O", 0.9303, 0.1676, 0.6551], ["O", 0.8167, 0.4381, 0.467], ["Zr", 0.265, 0.3009, 0.6344], ["O", 0.3525, 0.5364, 0.998], ["O", 0.7904, 0.895, 0.9479], ["O", 0.2467, 0.5338, 0.3175], ["O", 0.9057, 0.1832, 0.4125], ["O", 0.5703, 0.4966, 0.2139], ["O", 0.0692, 0.3621, 0.6919], ["Zr", 0.6994, 0.8615, 0.6149], ["O", 0.7809, 0.9254, 0.4517], ["O", 0.597, 0.476, 0.7197], ["O", 0.033, 0.2678, 0.2102], ["Zr", 0.9267, 0.022, 0.5275], ["Zr", 0.9167, 0.3866, 0.092], ["Ti", 0.269, 0.0212, 0.8353], ["O", 0.354, 0.1561, 0.534], ["O", 0.0114, 0.6272, 0.6532], ["O", 0.5958, 0.5219, 0.4556], ["O", 0.7974, 0.3315, 0.2194], ["Zr", 0.292, 0.781, 0.302]]}, "run_times": ["r²SCAN and HSE06 on the channel's crystal in our DFT code (8 atoms): 55 s on 16 vCPUs (Intel Xeon).", "melt, quench and vibrations of the glass with PET-MAD, 6 runs (99 atoms): 1,673 to 2,534 s each on 4 vCPUs (AMD EPYC, Intel Xeon).", "r²SCAN relaxation of the glass in our DFT code, 6 runs (99 atoms): 88 to 442 s each on 16 vCPUs (AMD EPYC, Intel Xeon).", "levels of the glass in our DFT code, once with HSE06 and twice with dielectric-dependent PBE0, 6 runs (99 atoms): 208 to 513 s each on 16 vCPUs (AMD EPYC, Intel Xeon).", "melt and quench of the insulator on the channel with PET-MAD, 10 runs (230 atoms): 555 to 1,229 s each on 16 vCPUs (AMD EPYC, Intel Xeon).", "r²SCAN relaxation of the stack in our DFT code, 10 runs (230 atoms): 255 to 760 s each on 16 vCPUs (AMD EPYC, Intel Xeon)."]}